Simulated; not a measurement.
{"material": "amorphous La₈₈Ti₁₂ oxide", "nominal_atomic_percent": {"La": 34.38, "O": 60.94, "Ti": 4.69}, "how_its_cells_were_made": "The learned potential PET-MAD-S 1.6 cooled 6 melts of about 99 atoms (starting temperature 3500 to 4000 K) at 78 to 89 K/ps, with its pressure corrected to DFT's, to 45% of their starting temperature, and then to 300 K in a few ps. VASP, in r²SCAN+rVV10 without spin, then relaxed each glass's atoms and volume at 0 K. Springs kept the hot anions from pairing. So fast a quench leaves more disorder than a real glass has, and the composition may really crystallise or unmix.", "cell": "Number 1 of 6. One cell's values scatter about the glass's.", "atoms_in_the_cell": {"La": 34, "O": 61, "Ti": 5}, "structure": {"method": "A learned potential's quench, last relaxed in r²SCAN+rVV10 by our DFT code.", "cubic_cell_side_angstrom": 11.819, "positions_angstrom": {"La": [[4.23, 8.84, 1.26], [10.74, 3.98, 2.9], [5.6, 0.92, 7.56], [7.8, 9.75, 7.45], [0.71, 8.46, 9.29], [10.49, 7.51, 1.98], [7.66, 2.71, 5.14], [5.44, 11.4, 4.07], [2.48, 5.65, 0.25], [4.71, 8.18, 5.42], [8.5, 6.28, 8.41], [5.46, 4.11, 10.4], [7.12, 7.55, 11.45], [1.73, 6.19, 3.73], [9.16, 11.32, 4.32], [8.63, 2.01, 9.28], [8.2, 6.23, 4.67], [3.72, 1.89, 1.19], [3.41, 2.84, 4.56], [11.41, 1.57, 11.75], [11.01, 8.24, 5.94], [9.59, 10.29, 10.8], [7.49, 1.8, 1.69], [2.7, 11.2, 10.65], [1.81, 10.12, 4.24], [2.22, 2.71, 9.5], [6.16, 11.59, 10.99], [11.17, 11.8, 7.55], [2.05, 5.73, 7.43], [10.75, 3.74, 6.71], [5.43, 5.41, 2.51], [5.42, 4.84, 6.97], [11.36, 5.23, 10.08], [4.63, 7.9, 9.23]], "O": [[4.07, 6.82, 7.28], [2.26, 8.99, 11.6], [5.26, 2.67, 5.92], [1.91, 1.3, 11.45], [2.31, 0.85, 3.55], [0.1, 10.96, 0.04], [10.6, 0.8, 9.67], [11.61, 11.67, 4.46], [5.37, 1.55, 2.96], [11.36, 8.31, 11.54], [5.56, 9.29, 11.04], [5.64, 9.1, 7.38], [2.8, 9.56, 8.72], [1.75, 0.43, 8.28], [7.73, 4.95, 6.59], [1.05, 10.16, 6.63], [8.43, 0.49, 11.57], [3.9, 9.7, 3.49], [9.61, 1.82, 7.02], [5.82, 2.06, 0.02], [8.6, 8.92, 0.88], [10.84, 9.88, 8.88], [8.2, 8.6, 9.57], [3.74, 4.18, 8.54], [0.49, 2.87, 4.75], [9.25, 6.05, 11.2], [6.34, 6.09, 9.13], [6.7, 9.25, 4.35], [3.71, 11.28, 6.1], [7.4, 11.73, 8.83], [6.37, 7.84, 1.98], [11.55, 6.85, 7.82], [9.69, 4.21, 8.84], [9.04, 5.7, 2.22], [9.18, 8.81, 3.53], [1.71, 6.41, 9.89], [4.41, 0.44, 9.47], [9.44, 3.29, 0.67], [4.57, 6.6, 11.45], [3.48, 3.99, 2.59], [7.15, 0.21, 5.63], [3.33, 6.88, 2.24], [11.73, 1.91, 2.21], [8.83, 7.6, 6.53], [6.85, 4.98, 0.42], [0.54, 3.6, 11.03], [9.58, 4.26, 4.79], [3.46, 3.68, 11.4], [5.77, 6.22, 4.76], [1.98, 7.95, 5.19], [11.11, 6.66, 4.26], [6.51, 2.82, 8.62], [9.8, 10.33, 6.26], [7.29, 11.0, 2.44], [0.34, 5.67, 1.74], [0.74, 3.94, 8.17], [7.04, 3.95, 3.28], [0.65, 9.03, 2.4], [8.97, 1.64, 3.51], [2.8, 4.84, 5.43], [4.14, 11.34, 0.62]], "Ti": [[7.56, 9.16, 2.65], [0.57, 1.33, 3.77], [8.63, 4.91, 0.64], [2.52, 10.85, 7.41], [0.69, 9.38, 0.61]]}}, "density": {"method": "The volume that VASP's r²SCAN+rVV10 gave after the learned potential's quench.", "known_error": "It was 4% from the measured density (root mean square) in 45 oxide glasses and dense films.", "g_per_cm3": 5.97}, "thermal_conductivity": {"method": "Calculated by the harmonic theory of Allen and Feldman, in r²SCAN+rVV10 without spin, by our plane-wave PAW DFT code. That relaxed the cell's atoms again at its volume, to 0.003 eV/Å, and found its force constants by perturbation theory, at 500 eV and Γ. They were interpolated to 4×4×4 wavevectors, with the long-ranged forces of the Born charges. A mode's diffusivity sums its couplings to the others by the heat flux, and we gave that sum's delta function a Gaussian's standard deviation of 0.81 meV, which is four spacings of the lower half of the modes. The modes have Bose–Einstein statistics, and the structure is frozen at every temperature. Anharmonicity, the long free paths of sound waves, any electrons' heat and a film's interfaces are left out.", "known_error": "It usually reads low, and it failed its check on films. For about 55 bulk oxide glasses at room temperature, it gave a median 0.8 of the measured value, and 0.65 to 1.1 for eight in ten. About a quarter of those were measured as diffusivities, which we multiplied by our own heat capacities. For 19 oxide and nitride films the median was 0.8 too, but that range was 0.5 to 1.6, and it predicted the changes between one laboratory's films no better than assuming none. In–Zn and In–Ga–Zn oxides read 0.45 to 0.75, and no oxide of Hf or Zr could be checked. Other temperatures are nearly unchecked, and the cold values can be much lower still, as Si₃N₄'s was at 100 K.", "cautions": ["Some of these results are doubtful; see the notes after them."], "at_300_k_w_per_m_k": 0.738, "along_x_y_and_z_at_300_k_w_per_m_k": [0.744, 0.736, 0.733], "by_temperature_w_per_m_k": {"100 K": 0.447, "150 K": 0.574, "200 K": 0.653, "250 K": 0.704, "300 K": 0.738, "400 K": 0.777, "500 K": 0.797, "600 K": 0.809}, "notes_on_the_results": {"cautions": ["In this cell, some interpolated modes away from Γ are imaginary, and are left out."]}}, "dielectric_response": {"method": "Perturbation theory in r²SCAN+rVV10 by our DFT code, on a shifted 2×2×2 mesh, with the ions' part from the harmonic modes at Γ. One soft mode can dominate that part in a cell.", "known_error": "These weren't themselves checked against measurements. In 356 oxide cells both constants were a median 2% above those of a method in VASP, whose static constant erred by about 25% against measured oxides. That one was 1.6 to 1.8 times too high for five of nine films with much La or Zr, and only 0.4 to 0.6 of the four highest measured constants, those of Nb₂O₅, SrTa₂O₆, LaLuO₃ and a bismuth borate.", "electronic_dielectric_constant": 4.29, "static_dielectric_constant": 27.9, "mean_born_charges_e": {"La": 4.08, "O": -2.58, "Ti": 3.69}}, "run_times": ["r²SCAN+rVV10 relaxation, perturbation theory with a field and Allen–Feldman sums in our DFT code (100 atoms): 844 s on 16 vCPUs (AMD EPYC)."]}